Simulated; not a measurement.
{"material": "amorphous La₀.₇Be₀.₃O₁.₃₅ on 4H-SiC", "family": "amorphous insulators on GaN and silicon carbide", "design": {"channel": "4H-SiC", "host": "La", "guest": "Be", "share": 0.3, "nitrogen": 0}, "what": "one periodic stack of amorphous La₀.₇Be₀.₃O₁.₃₅ and 4H-SiC(0001), with two interfaces", "formula": "Be12La28C120H24O66Si120", "method": "Quenched from the melt with the learned potential PET-MAD, and partly relaxed in r²SCAN with the channel's inner planes held. The barriers use this stack's line-up, HSE06 edges for the channel, and dielectric-dependent PBE0 edges for the vibrating glass. The channel is two mirrored halves, whose backs are capped with hydrogen and face each other across a gap.", "check_against_measurements": {"summary": "Barriers for holes were compared with 18 photoemission values from three groups, mostly of simple oxides on GaN. A change of insulator within one group's values was 0.63 eV off, against 1.03 eV for predicting no change, but among the metal oxides alone it was hardly better than predicting no change. Barriers for electrons failed the same check (1.6 eV off, no better than no change), and oxynitrides, the interface's own dipole and the other properties are unchecked.", "properties": {"barrier for holes": {"bar": "missed, with an error in a change of 0.63 eV, where 0.5 was allowed and predicting no change gives 1.03", "least_change_taken_as_resolved": "0.65 eV"}}, "failed": {"barrier for electrons": "an error in a change of 1.63 eV, against a bar of 0.50 and 1.60 for predicting no change"}}, "known_limit": "Against 12 measured cases on GaN and SiC, ten of this method's conduction edges were within about 0.8 eV, as often high as low. MgO's was about 3 eV too low, and that of an oxide of Al and Ti 1.5 eV too high. So a change in the barrier for electrons between insulators was no better than predicting none.", "caveats": ["By our own rule, a cell is partly crystallised if its cations' strongest Bragg peak is over half a perfect crystal's. Glassy ones have 0.15 to 0.4 of it, and some lie between.", "The hybrid's gaps of these glasses can miss those of real films by about 2 eV either way. Silica's is 9.9 eV against a measured 8.9 (Afanas'ev and Stesmans, 2000), and MgO's barriers on GaN are 2.3 eV for holes and 0.1 for electrons, against a measured 1.2 and 2.8 (Supardan and colleagues, 2019)."], "quench_ps": 13.8, "partly_crystallised": false, "strongest_bragg_peak_of_the_cations": 0.207, "barriers_ev": {"electrons": 0.936, "holes": 1.6}, "r2scan_gap_at_one_k_point_ev": 1.866, "largest_force_left_ev_angstrom": 0.181, "structure_from_learned_potential": {"lattice_angstrom": [[9.228, 5.328, 0.0], [-9.228, 5.328, 0.0], [0.0, 0.0, 45.293]], "sites_fractional": [["Si", 0.9979, 0.4987, 0.6047], ["Si", 0.1649, 0.8347, 0.6052], ["Si", 0.0031, 0.0051, 0.6076], ["Si", 0.1704, 0.3397, 0.6065], ["Si", 0.3403, 0.6701, 0.6066], ["Si", 0.3384, 0.175, 0.6053], ["Si", 0.5093, 0.5043, 0.6049], ["Si", 0.6682, 0.8365, 0.6061], ["Si", 0.4971, 0.0051, 0.6048], ["Si", 0.6674, 0.3349, 0.6009], ["Si", 0.8342, 0.6669, 0.6051], ["Si", 0.8314, 0.1701, 0.6066], ["C", 0.169, 0.6673, 0.5924], ["C", 0.3305, 0.0029, 0.591], ["C", 0.1682, 0.171, 0.5923], ["C", 0.3386, 0.5035, 0.592], ["C", 0.5017, 0.8376, 0.5918], ["C", 0.5023, 0.3367, 0.5896], ["C", 0.6708, 0.6721, 0.5908], ["C", 0.8356, 0.0041, 0.5928], ["C", 0.6667, 0.167, 0.5904], ["C", 0.8356, 0.5028, 0.5899], ["C", 0.9997, 0.8367, 0.5918], ["C", 0.0006, 0.3339, 0.5917], ["Si", 0.1674, 0.6667, 0.55], ["Si", 0.3324, 0.0003, 0.5496], ["Si", 0.1664, 0.1672, 0.5502], ["Si", 0.3341, 0.5006, 0.55], ["Si", 0.5001, 0.8337, 0.5499], ["Si", 0.5001, 0.3337, 0.5487], ["Si", 0.6674, 0.668, 0.5495], ["Si", 0.834, 0.0008, 0.5504], ["Si", 0.6668, 0.1666, 0.549], ["Si", 0.8334, 0.5003, 0.5488], ["Si", 0.9998, 0.8344, 0.5499], ["Si", 0.0001, 0.333, 0.5499], ["C", 0.1667, 0.5, 0.5357], ["C", 0.3333, 0.8333, 0.5357], ["C", 0.1667, 1.0, 0.5357], ["C", 0.3333, 0.3333, 0.5357], ["C", 0.5, 0.6667, 0.5357], ["C", 0.5, 0.1667, 0.5357], ["C", 0.6667, 0.5, 0.5357], ["C", 0.8333, 0.8333, 0.5357], ["C", 0.6667, 1.0, 0.5357], ["C", 0.8333, 0.3333, 0.5357], ["C", 0.0, 0.6667, 0.5357], ["C", 0.0, 0.1667, 0.5357], ["Si", 0.1667, 0.5, 0.4939], ["Si", 0.3333, 0.8333, 0.4939], ["Si", 0.1667, 1.0, 0.4939], ["Si", 0.3333, 0.3333, 0.4939], ["Si", 0.5, 0.6667, 0.4939], ["Si", 0.5, 0.1667, 0.4939], ["Si", 0.6667, 0.5, 0.4939], ["Si", 0.8333, 0.8333, 0.4939], ["Si", 0.6667, 1.0, 0.4939], ["Si", 0.8333, 0.3333, 0.4939], ["Si", 0.0, 0.6667, 0.4939], ["Si", 0.0, 0.1667, 0.4939], ["C", 0.1667, 0.6667, 0.4799], ["C", 0.3333, 0.0, 0.4799], ["C", 0.1667, 0.1667, 0.4799], ["C", 0.3333, 0.5, 0.4799], ["C", 0.5, 0.8333, 0.4799], ["C", 0.5, 0.3333, 0.4799], ["C", 0.6667, 0.6667, 0.4799], ["C", 0.8333, 0.0, 0.4799], ["C", 0.6667, 0.1667, 0.4799], ["C", 0.8333, 0.5, 0.4799], ["C", 0.0, 0.8333, 0.4799], ["C", 0.0, 0.3333, 0.4799], ["Si", 0.1667, 0.6667, 0.4383], ["Si", 0.3333, 0.0, 0.4383], ["Si", 0.1667, 0.1667, 0.4383], ["Si", 0.3333, 0.5, 0.4383], ["Si", 0.5, 0.8333, 0.4383], ["Si", 0.5, 0.3333, 0.4383], ["Si", 0.6667, 0.6667, 0.4383], ["Si", 0.8333, 0.0, 0.4383], ["Si", 0.6667, 0.1667, 0.4383], ["Si", 0.8333, 0.5, 0.4383], ["Si", 0.0, 0.8333, 0.4383], ["Si", 0.0, 0.3333, 0.4383], ["C", 1.0, 0.5, 0.4245], ["C", 0.1667, 0.8333, 0.4245], ["C", 0.0, 0.0, 0.4245], ["C", 0.1667, 0.3333, 0.4245], ["C", 0.3333, 0.6667, 0.4245], ["C", 0.3333, 0.1667, 0.4245], ["C", 0.5, 0.5, 0.4245], ["C", 0.6667, 0.8333, 0.4245], ["C", 0.5, 1.0, 0.4245], ["C", 0.6667, 0.3333, 0.4245], ["C", 0.8333, 0.6667, 0.4245], ["C", 0.8333, 0.1667, 0.4245], ["Si", 1.0, 0.5, 0.3827], ["Si", 0.1667, 0.8333, 0.3827], ["Si", 0.0, 0.0, 0.3827], ["Si", 0.1667, 0.3333, 0.3827], ["Si", 0.3333, 0.6667, 0.3827], ["Si", 0.3333, 0.1667, 0.3827], ["Si", 0.5, 0.5, 0.3827], ["Si", 0.6667, 0.8333, 0.3827], ["Si", 0.5, 1.0, 0.3827], ["Si", 0.6667, 0.3333, 0.3827], ["Si", 0.8333, 0.6667, 0.3827], ["Si", 0.8333, 0.1667, 0.3827], ["C", 0.1667, 0.6667, 0.3688], ["C", 0.3333, 0.0, 0.3688], ["C", 0.1667, 0.1667, 0.3688], ["C", 0.3333, 0.5, 0.3688], ["C", 0.5, 0.8333, 0.3688], ["C", 0.5, 0.3333, 0.3688], ["C", 0.6667, 0.6667, 0.3688], ["C", 0.8333, 0.0, 0.3688], ["C", 0.6667, 0.1667, 0.3688], ["C", 0.8333, 0.5, 0.3688], ["C", 0.0, 0.8333, 0.3688], ["C", 0.0, 0.3333, 0.3688], ["H", 0.1667, 0.6667, 0.3451], ["H", 0.3333, 0.0, 0.3451], ["H", 0.1667, 0.1667, 0.3451], ["H", 0.3333, 0.5, 0.3451], ["H", 0.5, 0.8333, 0.3451], ["H", 0.5, 0.3333, 0.3451], ["H", 0.6667, 0.6667, 0.3451], ["H", 0.8333, 0.0, 0.3451], ["H", 0.6667, 0.1667, 0.3451], ["H", 0.8333, 0.5, 0.3451], ["H", 0.0, 0.8333, 0.3451], ["H", 0.0, 0.3333, 0.3451], ["Si", 0.9987, 0.5001, 0.0008], ["Si", 0.1651, 0.8368, 0.9992], ["Si", 0.9991, 0.9971, 0.0001], ["Si", 0.1615, 0.3289, 0.9997], ["Si", 0.3349, 0.6694, 0.0006], ["Si", 0.3326, 0.1672, 0.0017], ["Si", 0.497, 0.4979, 0.9982], ["Si", 0.6618, 0.837, 0.9993], ["Si", 0.4937, 0.9982, 0.0019], ["Si", 0.6691, 0.333, 0.9986], ["Si", 0.8344, 0.669, 0.9982], ["Si", 0.8305, 0.1657, 0.0024], ["C", 0.1662, 0.6689, 0.0128], ["C", 0.3294, 0.999, 0.0151], ["C", 0.1641, 0.1652, 0.0141], ["C", 0.3306, 0.4987, 0.013], ["C", 0.4984, 0.8345, 0.0151], ["C", 0.5023, 0.3349, 0.0131], ["C", 0.6652, 0.6684, 0.0116], ["C", 0.8322, 0.9987, 0.0136], ["C", 0.6625, 0.1653, 0.0143], ["C", 0.8317, 0.5016, 0.0133], ["C", 0.9987, 0.8318, 0.014], ["C", 0.9984, 0.3334, 0.0148], ["Si", 0.1665, 0.6674, 0.0553], ["Si", 0.3322, 0.9994, 0.0562], ["Si", 0.166, 0.1663, 0.0557], ["Si", 0.333, 0.4996, 0.0552], ["Si", 0.5, 0.8334, 0.0562], ["Si", 0.5011, 0.3341, 0.0552], ["Si", 0.6665, 0.6669, 0.0546], ["Si", 0.8331, 0.9993, 0.0556], ["Si", 0.6657, 0.1668, 0.0559], ["Si", 0.8326, 0.5004, 0.0552], ["Si", 0.9998, 0.8328, 0.0555], ["Si", 0.0001, 0.3335, 0.056], ["C", 0.1667, 0.5, 0.0694], ["C", 0.3333, 0.8333, 0.0694], ["C", 0.1667, 1.0, 0.0694], ["C", 0.3333, 0.3333, 0.0694], ["C", 0.5, 0.6667, 0.0694], ["C", 0.5, 0.1667, 0.0694], ["C", 0.6667, 0.5, 0.0694], ["C", 0.8333, 0.8333, 0.0694], ["C", 0.6667, 1.0, 0.0694], ["C", 0.8333, 0.3333, 0.0694], ["C", 0.0, 0.6667, 0.0694], ["C", 0.0, 0.1667, 0.0694], ["Si", 0.1667, 0.5, 0.1112], ["Si", 0.3333, 0.8333, 0.1112], ["Si", 0.1667, 1.0, 0.1112], ["Si", 0.3333, 0.3333, 0.1112], ["Si", 0.5, 0.6667, 0.1112], ["Si", 0.5, 0.1667, 0.1112], ["Si", 0.6667, 0.5, 0.1112], ["Si", 0.8333, 0.8333, 0.1112], ["Si", 0.6667, 1.0, 0.1112], ["Si", 0.8333, 0.3333, 0.1112], ["Si", 0.0, 0.6667, 0.1112], ["Si", 0.0, 0.1667, 0.1112], ["C", 0.1667, 0.6667, 0.1251], ["C", 0.3333, 0.0, 0.1251], ["C", 0.1667, 0.1667, 0.1251], ["C", 0.3333, 0.5, 0.1251], ["C", 0.5, 0.8333, 0.1251], ["C", 0.5, 0.3333, 0.1251], ["C", 0.6667, 0.6667, 0.1251], ["C", 0.8333, 0.0, 0.1251], ["C", 0.6667, 0.1667, 0.1251], ["C", 0.8333, 0.5, 0.1251], ["C", 0.0, 0.8333, 0.1251], ["C", 0.0, 0.3333, 0.1251], ["Si", 0.1667, 0.6667, 0.1668], ["Si", 0.3333, 0.0, 0.1668], ["Si", 0.1667, 0.1667, 0.1668], ["Si", 0.3333, 0.5, 0.1668], ["Si", 0.5, 0.8333, 0.1668], ["Si", 0.5, 0.3333, 0.1668], ["Si", 0.6667, 0.6667, 0.1668], ["Si", 0.8333, 0.0, 0.1668], ["Si", 0.6667, 0.1667, 0.1668], ["Si", 0.8333, 0.5, 0.1668], ["Si", 0.0, 0.8333, 0.1668], ["Si", 0.0, 0.3333, 0.1668], ["C", 1.0, 0.5, 0.1806], ["C", 0.1667, 0.8333, 0.1806], ["C", 0.0, 0.0, 0.1806], ["C", 0.1667, 0.3333, 0.1806], ["C", 0.3333, 0.6667, 0.1806], ["C", 0.3333, 0.1667, 0.1806], ["C", 0.5, 0.5, 0.1806], ["C", 0.6667, 0.8333, 0.1806], ["C", 0.5, 1.0, 0.1806], ["C", 0.6667, 0.3333, 0.1806], ["C", 0.8333, 0.6667, 0.1806], ["C", 0.8333, 0.1667, 0.1806], ["Si", 1.0, 0.5, 0.2224], ["Si", 0.1667, 0.8333, 0.2224], ["Si", 0.0, 0.0, 0.2224], ["Si", 0.1667, 0.3333, 0.2224], ["Si", 0.3333, 0.6667, 0.2224], ["Si", 0.3333, 0.1667, 0.2224], ["Si", 0.5, 0.5, 0.2224], ["Si", 0.6667, 0.8333, 0.2224], ["Si", 0.5, 1.0, 0.2224], ["Si", 0.6667, 0.3333, 0.2224], ["Si", 0.8333, 0.6667, 0.2224], ["Si", 0.8333, 0.1667, 0.2224], ["C", 0.1667, 0.6667, 0.2363], ["C", 0.3333, 0.0, 0.2363], ["C", 0.1667, 0.1667, 0.2363], ["C", 0.3333, 0.5, 0.2363], ["C", 0.5, 0.8333, 0.2363], ["C", 0.5, 0.3333, 0.2363], ["C", 0.6667, 0.6667, 0.2363], ["C", 0.8333, 0.0, 0.2363], ["C", 0.6667, 0.1667, 0.2363], ["C", 0.8333, 0.5, 0.2363], ["C", 0.0, 0.8333, 0.2363], ["C", 0.0, 0.3333, 0.2363], ["H", 0.1667, 0.6667, 0.2599], ["H", 0.3333, 0.0, 0.2599], ["H", 0.1667, 0.1667, 0.2599], ["H", 0.3333, 0.5, 0.2599], ["H", 0.5, 0.8333, 0.2599], ["H", 0.5, 0.3333, 0.2599], ["H", 0.6667, 0.6667, 0.2599], ["H", 0.8333, 0.0, 0.2599], ["H", 0.6667, 0.1667, 0.2599], ["H", 0.8333, 0.5, 0.2599], ["H", 0.0, 0.8333, 0.2599], ["H", 0.0, 0.3333, 0.2599], ["Be", 0.557, 0.2434, 0.7179], ["La", 0.1641, 0.6537, 0.6713], ["O", 0.478, 0.1866, 0.748], ["O", 0.1565, 0.8294, 0.6413], ["O", 0.3184, 0.6506, 0.7814], ["Be", 0.9511, 0.5781, 0.7195], ["O", 0.9877, 0.5465, 0.8179], ["O", 0.1676, 0.8608, 0.962], ["O", 0.3461, 0.6101, 0.8393], ["La", 0.4011, 0.4617, 0.6798], ["O", 0.6795, 0.0438, 0.8314], ["O", 0.5721, 0.3876, 0.7055], ["O", 0.1493, 0.9871, 0.7301], ["La", 0.9416, 0.114, 0.928], ["La", 0.9981, 0.227, 0.6788], ["O", 0.5341, 0.5042, 0.6399], ["O", 0.9167, 0.294, 0.8491], ["O", 0.9833, 0.8349, 0.9126], ["O", 0.8062, 0.9266, 0.7727], ["La", 0.6144, 0.1249, 0.9204], ["O", 0.8707, 0.3163, 0.9204], ["O", 0.6147, 0.6547, 0.7061], ["O", 0.8325, 0.6508, 0.6407], ["La", 0.6595, 0.3653, 0.78], ["O", 0.7944, 0.0315, 0.8843], ["O", 0.827, 0.1754, 0.9664], ["O", 0.9894, 0.4838, 0.9648], ["O", 0.9811, 0.49, 0.6406], ["La", 0.238, 0.23, 0.7447], ["Be", 0.4808, 0.8393, 0.9509], ["La", 0.932, 0.7981, 0.7709], ["La", 0.3716, 0.3001, 0.9205], ["O", 0.3513, 0.6904, 0.9645], ["La", 0.8617, 0.5281, 0.9124], ["O", 0.5242, 0.8833, 0.7359], ["La", 0.225, 0.7317, 0.8186], ["O", 0.9809, 0.4599, 0.7041], ["O", 0.6667, 0.8354, 0.6422], ["Be", 0.3334, 0.526, 0.8054], ["O", 0.3357, 0.1554, 0.9661], ["Be", 0.9942, 0.8404, 0.9484], ["O", 0.1095, 0.6098, 0.8983], ["Be", 0.8539, 0.3302, 0.9549], ["O", 0.3114, 0.8733, 0.6944], ["O", 0.6663, 0.7152, 0.8721], ["Be", 0.7754, 0.1468, 0.8623], ["O", 0.1737, 0.3531, 0.6425], ["Be", 0.5723, 0.1126, 0.8409], ["O", 0.2, 0.9144, 0.7914], ["La", 0.3089, 0.9051, 0.7451], ["La", 0.59, 0.486, 0.8502], ["O", 0.7126, 0.5803, 0.7539], ["O", 0.3862, 0.9482, 0.8492], ["O", 0.8093, 0.0102, 0.6962], ["O", 0.6392, 0.8494, 0.9633], ["Be", 0.3252, 0.0142, 0.9527], ["La", 0.2877, 0.093, 0.829], ["La", 0.5284, 0.6715, 0.7559], ["La", 0.5384, 0.8365, 0.8646], ["O", 0.4918, 0.0198, 0.6401], ["O", 0.831, 0.5076, 0.8597], ["Be", 0.9062, 0.4315, 0.8431], ["La", 0.7523, 0.3986, 0.668], ["O", 0.6401, 0.1658, 0.8727], ["O", 0.3551, 0.1969, 0.6407], ["La", 0.6162, 0.6682, 0.9258], ["O", 0.4672, 0.9805, 0.9654], ["O", 0.4891, 0.8559, 0.9157], ["O", 0.3936, 0.5337, 0.9052], ["La", 0.2109, 0.8484, 0.895], ["O", 0.2148, 0.2298, 0.6949], ["O", 0.15, 0.314, 0.9639], ["O", 0.0181, 0.2184, 0.7459], ["O", 0.8199, 0.1773, 0.6425], ["O", 0.5423, 0.2242, 0.8214], ["O", 0.9936, 0.9787, 0.9639], ["La", 0.5642, 0.9408, 0.6772], ["O", 0.6181, 0.4575, 0.905], ["La", 0.8163, 0.8013, 0.6757], ["O", 0.8217, 0.29, 0.7729], ["La", 0.7518, 0.081, 0.7408], ["O", 0.3086, 0.4799, 0.7309], ["O", 0.4903, 0.49, 0.9624], ["La", 0.914, 0.1549, 0.8041], ["O", 0.3656, 0.063, 0.9189], ["O", 0.8341, 0.6974, 0.8196], ["O", 0.3573, 0.2908, 0.8622], ["O", 0.14, 0.2659, 0.9044], ["Be", 0.6837, 0.5554, 0.7186], ["La", 0.1848, 0.3667, 0.857], ["O", 0.6424, 0.183, 0.7012], ["La", 0.2291, 0.0304, 0.6746], ["O", 0.0556, 0.0896, 0.8338], ["La", 0.9049, 0.8785, 0.8606], ["O", 0.697, 0.3292, 0.9626], ["O", 0.844, 0.609, 0.7024], ["O", 0.1683, 0.375, 0.8027], ["O", 0.0092, 0.0091, 0.6443], ["O", 0.8541, 0.6872, 0.9616], ["Be", 0.929, 0.6424, 0.836], ["O", 0.0719, 0.7971, 0.8516], ["La", 0.1944, 0.5059, 0.9305], ["La", 0.097, 0.4643, 0.7574], ["O", 0.0507, 0.6643, 0.7454], ["O", 0.4685, 0.5021, 0.7994], ["O", 0.3501, 0.6725, 0.6432]]}, "structure_after_r2scan": {"lattice_angstrom": [[9.228, 5.328, 0.0], [-9.228, 5.328, 0.0], [0.0, 0.0, 45.293]], "sites_fractional": [["Si", 0.0001, 0.4964, 0.6039], ["Si", 0.1642, 0.8294, 0.6055], ["Si", 0.0034, 0.0007, 0.6075], ["Si", 0.1725, 0.3396, 0.6071], ["Si", 0.3437, 0.6704, 0.6057], ["Si", 0.3372, 0.1718, 0.6062], ["Si", 0.5081, 0.5059, 0.6051], ["Si", 0.6704, 0.8351, 0.6055], ["Si", 0.4961, 0.0021, 0.6059], ["Si", 0.6665, 0.3333, 0.595], ["Si", 0.8329, 0.663, 0.6047], ["Si", 0.8344, 0.169, 0.6064], ["C", 0.17, 0.6653, 0.5919], ["C", 0.3305, 0.0006, 0.5918], ["C", 0.1689, 0.1695, 0.5929], ["C", 0.3386, 0.5022, 0.5916], ["C", 0.5043, 0.8387, 0.5915], ["C", 0.501, 0.3356, 0.5902], ["C", 0.6708, 0.6698, 0.5905], ["C", 0.8373, 0.0032, 0.5925], ["C", 0.6665, 0.1657, 0.591], ["C", 0.8354, 0.4993, 0.5895], ["C", 0.9998, 0.8327, 0.5919], ["C", 0.0023, 0.3322, 0.5915], ["Si", 0.1679, 0.6663, 0.55], ["Si", 0.3317, 0.9994, 0.55], ["Si", 0.1663, 0.1666, 0.5506], ["Si", 0.3341, 0.5006, 0.55], ["Si", 0.5003, 0.834, 0.5499], ["Si", 0.4989, 0.3335, 0.5483], ["Si", 0.6673, 0.668, 0.5495], ["Si", 0.8349, 0.0008, 0.5504], ["Si", 0.6666, 0.1654, 0.5486], ["Si", 0.8341, 0.5005, 0.5479], ["Si", 0.9997, 0.8341, 0.5501], ["Si", 0.0011, 0.3325, 0.5499], ["C", 0.1667, 0.5, 0.5357], ["C", 0.3333, 0.8333, 0.5357], ["C", 0.1667, 1.0, 0.5357], ["C", 0.3333, 0.3333, 0.5357], ["C", 0.5, 0.6667, 0.5357], ["C", 0.5, 0.1667, 0.5357], ["C", 0.6667, 0.5, 0.5357], ["C", 0.8333, 0.8333, 0.5357], ["C", 0.6667, 1.0, 0.5357], ["C", 0.8333, 0.3333, 0.5357], ["C", 0.0, 0.6667, 0.5357], ["C", 0.0, 0.1667, 0.5357], ["Si", 0.1667, 0.5, 0.4939], ["Si", 0.3333, 0.8333, 0.4939], ["Si", 0.1667, 1.0, 0.4939], ["Si", 0.3333, 0.3333, 0.4939], ["Si", 0.5, 0.6667, 0.4939], ["Si", 0.5, 0.1667, 0.4939], ["Si", 0.6667, 0.5, 0.4939], ["Si", 0.8333, 0.8333, 0.4939], ["Si", 0.6667, 1.0, 0.4939], ["Si", 0.8333, 0.3333, 0.4939], ["Si", 0.0, 0.6667, 0.4939], ["Si", 0.0, 0.1667, 0.4939], ["C", 0.1667, 0.6667, 0.4799], ["C", 0.3333, 0.0, 0.4799], ["C", 0.1667, 0.1667, 0.4799], ["C", 0.3333, 0.5, 0.4799], ["C", 0.5, 0.8333, 0.4799], ["C", 0.5, 0.3333, 0.4799], ["C", 0.6667, 0.6667, 0.4799], ["C", 0.8333, 0.0, 0.4799], ["C", 0.6667, 0.1667, 0.4799], ["C", 0.8333, 0.5, 0.4799], ["C", 0.0, 0.8333, 0.4799], ["C", 0.0, 0.3333, 0.4799], ["Si", 0.1667, 0.6667, 0.4383], ["Si", 0.3333, 0.0, 0.4383], ["Si", 0.1667, 0.1667, 0.4383], ["Si", 0.3333, 0.5, 0.4383], ["Si", 0.5, 0.8333, 0.4383], ["Si", 0.5, 0.3333, 0.4383], ["Si", 0.6667, 0.6667, 0.4383], ["Si", 0.8333, 0.0, 0.4383], ["Si", 0.6667, 0.1667, 0.4383], ["Si", 0.8333, 0.5, 0.4383], ["Si", 0.0, 0.8333, 0.4383], ["Si", 0.0, 0.3333, 0.4383], ["C", 1.0, 0.5, 0.4245], ["C", 0.1667, 0.8333, 0.4245], ["C", 0.0, 0.0, 0.4245], ["C", 0.1667, 0.3333, 0.4245], ["C", 0.3333, 0.6667, 0.4245], ["C", 0.3333, 0.1667, 0.4245], ["C", 0.5, 0.5, 0.4245], ["C", 0.6667, 0.8333, 0.4245], ["C", 0.5, 1.0, 0.4245], ["C", 0.6667, 0.3333, 0.4245], ["C", 0.8333, 0.6667, 0.4245], ["C", 0.8333, 0.1667, 0.4245], ["Si", 1.0, 0.5, 0.3827], ["Si", 0.1667, 0.8333, 0.3827], ["Si", 0.0, 0.0, 0.3827], ["Si", 0.1667, 0.3333, 0.3827], ["Si", 0.3333, 0.6667, 0.3827], ["Si", 0.3333, 0.1667, 0.3827], ["Si", 0.5, 0.5, 0.3827], ["Si", 0.6667, 0.8333, 0.3827], ["Si", 0.5, 1.0, 0.3827], ["Si", 0.6667, 0.3333, 0.3827], ["Si", 0.8333, 0.6667, 0.3827], ["Si", 0.8333, 0.1667, 0.3827], ["C", 0.1667, 0.6667, 0.3688], ["C", 0.3333, 0.0, 0.3688], ["C", 0.1667, 0.1667, 0.3688], ["C", 0.3333, 0.5, 0.3688], ["C", 0.5, 0.8333, 0.3688], ["C", 0.5, 0.3333, 0.3688], ["C", 0.6667, 0.6667, 0.3688], ["C", 0.8333, 0.0, 0.3688], ["C", 0.6667, 0.1667, 0.3688], ["C", 0.8333, 0.5, 0.3688], ["C", 0.0, 0.8333, 0.3688], ["C", 0.0, 0.3333, 0.3688], ["H", 0.1667, 0.6667, 0.3451], ["H", 0.3333, 0.0, 0.3451], ["H", 0.1667, 0.1667, 0.3451], ["H", 0.3333, 0.5, 0.3451], ["H", 0.5, 0.8333, 0.3451], ["H", 0.5, 0.3333, 0.3451], ["H", 0.6667, 0.6667, 0.3451], ["H", 0.8333, 0.0, 0.3451], ["H", 0.6667, 0.1667, 0.3451], ["H", 0.8333, 0.5, 0.3451], ["H", 0.0, 0.8333, 0.3451], ["H", 0.0, 0.3333, 0.3451], ["Si", 0.9959, 0.4961, 0.0001], ["Si", 0.1635, 0.8347, 0.9994], ["Si", 0.9983, 0.9952, 0.001], ["Si", 0.1604, 0.3265, 1.0], ["Si", 0.3344, 0.6677, 0.0003], ["Si", 0.332, 0.1659, 0.0017], ["Si", 0.496, 0.4968, 0.9979], ["Si", 0.6616, 0.8354, 0.9995], ["Si", 0.4927, 0.9963, 0.0021], ["Si", 0.6675, 0.3309, 0.9984], ["Si", 0.8336, 0.6671, 0.9985], ["Si", 0.8292, 0.1637, 0.0021], ["C", 0.1644, 0.666, 0.0122], ["C", 0.3287, 0.9976, 0.0151], ["C", 0.164, 0.1637, 0.0144], ["C", 0.3298, 0.4974, 0.0129], ["C", 0.4974, 0.8326, 0.0151], ["C", 0.5014, 0.3337, 0.0129], ["C", 0.6646, 0.6667, 0.0116], ["C", 0.8316, 0.9977, 0.0138], ["C", 0.6617, 0.1635, 0.0142], ["C", 0.8308, 0.4995, 0.0131], ["C", 0.9977, 0.8298, 0.0144], ["C", 0.997, 0.3314, 0.0147], ["Si", 0.166, 0.6666, 0.055], ["Si", 0.332, 0.9991, 0.0562], ["Si", 0.1661, 0.1661, 0.0558], ["Si", 0.3328, 0.4994, 0.055], ["Si", 0.4997, 0.833, 0.0561], ["Si", 0.5011, 0.334, 0.055], ["Si", 0.6663, 0.6666, 0.0545], ["Si", 0.8329, 0.9993, 0.0556], ["Si", 0.6654, 0.1664, 0.0558], ["Si", 0.8325, 0.4999, 0.0551], ["Si", 0.9997, 0.8324, 0.0557], ["Si", 0.9998, 0.3332, 0.0559], ["C", 0.1667, 0.5, 0.0694], ["C", 0.3333, 0.8333, 0.0694], ["C", 0.1667, 1.0, 0.0694], ["C", 0.3333, 0.3333, 0.0694], ["C", 0.5, 0.6667, 0.0694], ["C", 0.5, 0.1667, 0.0694], ["C", 0.6667, 0.5, 0.0694], ["C", 0.8333, 0.8333, 0.0694], ["C", 0.6667, 1.0, 0.0694], ["C", 0.8333, 0.3333, 0.0694], ["C", 0.0, 0.6667, 0.0694], ["C", 0.0, 0.1667, 0.0694], ["Si", 0.1667, 0.5, 0.1112], ["Si", 0.3333, 0.8333, 0.1112], ["Si", 0.1667, 1.0, 0.1112], ["Si", 0.3333, 0.3333, 0.1112], ["Si", 0.5, 0.6667, 0.1112], ["Si", 0.5, 0.1667, 0.1112], ["Si", 0.6667, 0.5, 0.1112], ["Si", 0.8333, 0.8333, 0.1112], ["Si", 0.6667, 1.0, 0.1112], ["Si", 0.8333, 0.3333, 0.1112], ["Si", 0.0, 0.6667, 0.1112], ["Si", 0.0, 0.1667, 0.1112], ["C", 0.1667, 0.6667, 0.1251], ["C", 0.3333, 0.0, 0.1251], ["C", 0.1667, 0.1667, 0.1251], ["C", 0.3333, 0.5, 0.1251], ["C", 0.5, 0.8333, 0.1251], ["C", 0.5, 0.3333, 0.1251], ["C", 0.6667, 0.6667, 0.1251], ["C", 0.8333, 0.0, 0.1251], ["C", 0.6667, 0.1667, 0.1251], ["C", 0.8333, 0.5, 0.1251], ["C", 0.0, 0.8333, 0.1251], ["C", 0.0, 0.3333, 0.1251], ["Si", 0.1667, 0.6667, 0.1668], ["Si", 0.3333, 0.0, 0.1668], ["Si", 0.1667, 0.1667, 0.1668], ["Si", 0.3333, 0.5, 0.1668], ["Si", 0.5, 0.8333, 0.1668], ["Si", 0.5, 0.3333, 0.1668], ["Si", 0.6667, 0.6667, 0.1668], ["Si", 0.8333, 0.0, 0.1668], ["Si", 0.6667, 0.1667, 0.1668], ["Si", 0.8333, 0.5, 0.1668], ["Si", 0.0, 0.8333, 0.1668], ["Si", 0.0, 0.3333, 0.1668], ["C", 1.0, 0.5, 0.1806], ["C", 0.1667, 0.8333, 0.1806], ["C", 0.0, 0.0, 0.1806], ["C", 0.1667, 0.3333, 0.1806], ["C", 0.3333, 0.6667, 0.1806], ["C", 0.3333, 0.1667, 0.1806], ["C", 0.5, 0.5, 0.1806], ["C", 0.6667, 0.8333, 0.1806], ["C", 0.5, 1.0, 0.1806], ["C", 0.6667, 0.3333, 0.1806], ["C", 0.8333, 0.6667, 0.1806], ["C", 0.8333, 0.1667, 0.1806], ["Si", 1.0, 0.5, 0.2224], ["Si", 0.1667, 0.8333, 0.2224], ["Si", 0.0, 0.0, 0.2224], ["Si", 0.1667, 0.3333, 0.2224], ["Si", 0.3333, 0.6667, 0.2224], ["Si", 0.3333, 0.1667, 0.2224], ["Si", 0.5, 0.5, 0.2224], ["Si", 0.6667, 0.8333, 0.2224], ["Si", 0.5, 1.0, 0.2224], ["Si", 0.6667, 0.3333, 0.2224], ["Si", 0.8333, 0.6667, 0.2224], ["Si", 0.8333, 0.1667, 0.2224], ["C", 0.1667, 0.6667, 0.2363], ["C", 0.3333, 0.0, 0.2363], ["C", 0.1667, 0.1667, 0.2363], ["C", 0.3333, 0.5, 0.2363], ["C", 0.5, 0.8333, 0.2363], ["C", 0.5, 0.3333, 0.2363], ["C", 0.6667, 0.6667, 0.2363], ["C", 0.8333, 0.0, 0.2363], ["C", 0.6667, 0.1667, 0.2363], ["C", 0.8333, 0.5, 0.2363], ["C", 0.0, 0.8333, 0.2363], ["C", 0.0, 0.3333, 0.2363], ["H", 0.1667, 0.6667, 0.2599], ["H", 0.3333, 0.0, 0.2599], ["H", 0.1667, 0.1667, 0.2599], ["H", 0.3333, 0.5, 0.2599], ["H", 0.5, 0.8333, 0.2599], ["H", 0.5, 0.3333, 0.2599], ["H", 0.6667, 0.6667, 0.2599], ["H", 0.8333, 0.0, 0.2599], ["H", 0.6667, 0.1667, 0.2599], ["H", 0.8333, 0.5, 0.2599], ["H", 0.0, 0.8333, 0.2599], ["H", 0.0, 0.3333, 0.2599], ["Be", 0.5778, 0.2138, 0.719], ["La", 0.1726, 0.6307, 0.67], ["O", 0.5167, 0.1474, 0.7495], ["O", 0.1558, 0.815, 0.6416], ["O", 0.3169, 0.6457, 0.7802], ["Be", 0.9599, 0.5724, 0.7196], ["O", 0.9581, 0.5406, 0.8168], ["O", 0.1644, 0.8591, 0.9622], ["O", 0.3446, 0.612, 0.8391], ["La", 0.4025, 0.4149, 0.6811], ["O", 0.6718, 0.0419, 0.8226], ["O", 0.5879, 0.3571, 0.7079], ["O", 0.1582, 0.9508, 0.7287], ["La", 0.947, 0.108, 0.9299], ["La", 0.9973, 0.1872, 0.677], ["O", 0.528, 0.5065, 0.6401], ["O", 0.9251, 0.3125, 0.8527], ["O", 0.9786, 0.8392, 0.9135], ["O", 0.9243, 0.9887, 0.7714], ["La", 0.6007, 0.1186, 0.9218], ["O", 0.855, 0.3015, 0.9182], ["O", 0.6098, 0.6168, 0.7056], ["O", 0.828, 0.633, 0.6396], ["La", 0.6828, 0.3481, 0.7787], ["O", 0.8236, 0.0506, 0.8832], ["O", 0.8241, 0.1708, 0.9659], ["O", 0.9824, 0.4746, 0.9638], ["O", 0.9817, 0.4861, 0.6396], ["La", 0.1733, 0.1562, 0.7451], ["Be", 0.4836, 0.8393, 0.9514], ["La", 0.9469, 0.7791, 0.7735], ["La", 0.3757, 0.3015, 0.9211], ["O", 0.3529, 0.6883, 0.964], ["La", 0.853, 0.5287, 0.9156], ["O", 0.5383, 0.8539, 0.7363], ["La", 0.2072, 0.7101, 0.8197], ["O", 0.9844, 0.4567, 0.7026], ["O", 0.6741, 0.8325, 0.6413], ["Be", 0.3293, 0.5294, 0.8056], ["O", 0.3351, 0.1532, 0.9661], ["Be", 0.9924, 0.8386, 0.9492], ["O", 0.0968, 0.6014, 0.901], ["Be", 0.8476, 0.3206, 0.9536], ["O", 0.3228, 0.8447, 0.6955], ["O", 0.6669, 0.7295, 0.8725], ["Be", 0.8155, 0.1914, 0.8746], ["O", 0.1782, 0.3551, 0.6433], ["Be", 0.6271, 0.147, 0.8376], ["O", 0.2091, 0.9076, 0.7922], ["La", 0.3277, 0.879, 0.7472], ["La", 0.5917, 0.5002, 0.8487], ["O", 0.7167, 0.562, 0.755], ["O", 0.358, 0.9137, 0.8524], ["O", 0.8028, 0.9734, 0.6967], ["O", 0.6408, 0.85, 0.9635], ["Be", 0.3174, 0.0098, 0.9529], ["La", 0.3045, 0.0883, 0.831], ["La", 0.5131, 0.6281, 0.7543], ["La", 0.5507, 0.8628, 0.8615], ["O", 0.493, 0.0178, 0.6413], ["O", 0.8259, 0.5139, 0.8619], ["Be", 0.8992, 0.4392, 0.8449], ["La", 0.7734, 0.3786, 0.6708], ["O", 0.6494, 0.1497, 0.8718], ["O", 0.3571, 0.1949, 0.6416], ["La", 0.6063, 0.6727, 0.9245], ["O", 0.4639, 0.9763, 0.9655], ["O", 0.4995, 0.859, 0.9159], ["O", 0.3858, 0.5283, 0.9036], ["La", 0.2035, 0.8382, 0.8955], ["O", 0.211, 0.187, 0.6955], ["O", 0.1459, 0.3089, 0.9643], ["O", 0.0104, 0.2182, 0.7296], ["O", 0.8208, 0.1771, 0.6422], ["O", 0.5682, 0.2402, 0.8227], ["O", 0.9925, 0.9749, 0.965], ["La", 0.5664, 0.9171, 0.6767], ["O", 0.616, 0.4627, 0.9058], ["La", 0.8088, 0.7727, 0.6751], ["O", 0.8524, 0.2786, 0.7727], ["La", 0.7616, 0.0597, 0.7418], ["O", 0.3104, 0.4524, 0.7304], ["O", 0.4896, 0.4904, 0.962], ["La", 0.9234, 0.158, 0.81], ["O", 0.3571, 0.0562, 0.9189], ["O", 0.8257, 0.7043, 0.8213], ["O", 0.3697, 0.2892, 0.8631], ["O", 0.1423, 0.2636, 0.9054], ["Be", 0.6898, 0.5331, 0.7195], ["La", 0.2021, 0.3667, 0.8583], ["O", 0.6643, 0.1603, 0.7006], ["La", 0.2491, 0.0073, 0.6748], ["O", 0.0815, 0.0998, 0.8376], ["La", 0.9128, 0.8851, 0.8628], ["O", 0.6934, 0.3244, 0.9621], ["O", 0.8484, 0.5966, 0.7032], ["O", 0.1599, 0.3777, 0.803], ["O", 0.0076, 0.9974, 0.6441], ["O", 0.8555, 0.6851, 0.9619], ["Be", 0.9165, 0.6431, 0.8374], ["O", 0.0611, 0.7858, 0.8521], ["La", 0.1908, 0.5001, 0.9311], ["La", 0.1013, 0.4479, 0.7542], ["O", 0.053, 0.6454, 0.7468], ["O", 0.4617, 0.4999, 0.8019], ["O", 0.3624, 0.6792, 0.6418]]}, "definitions": "The barrier for holes is the channel's valence edge less the insulator's, and that for electrons is the insulator's conduction edge less the channel's. By our own rule, the glass's valence edge passes over one filled level for every 20 anions, which in oxides usually puts it 0.2 to 0.7 eV under the highest, and with nitrogen can put it further. Its conduction edge passes over up to as many empty levels that are spread over fewer than ten atoms.", "run_times": ["r²SCAN and HSE06 on the channel's crystal (8 atoms): 8 s on 16 vCPUs (Intel Xeon).", "melt, quench and vibrations of the glass with PET-MAD, 6 runs (101 atoms): 2,463 to 2,629 s each on 4 vCPUs (AMD EPYC).", "r²SCAN relaxation of the glass in the DFT code, 6 runs (101 atoms): 337 to 591 s each on 16 vCPUs (AMD EPYC, Intel Xeon).", "levels of the glass in the DFT code, once with HSE06 and twice with dielectric-dependent PBE0, 6 runs (101 atoms): 236 to 787 s each on 16 vCPUs (AMD EPYC, Intel Xeon).", "melt and quench of the insulator on the channel with PET-MAD, 10 runs (274 atoms): 826 to 1,946 s each on 16 vCPUs (AMD EPYC, Intel Xeon).", "r²SCAN relaxation of the stack in the DFT code, 10 runs (370 atoms): 207 to 620 s each on 16 vCPUs (AMD EPYC, Intel Xeon)."]}